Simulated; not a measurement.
{"formula": "BiSbBr6", "space_group": "C2", "property": "effective masses", "method": {"name": "r²SCAN+rVV10 without spin–orbit coupling or phonons, as the bare bands' conductivity masses, averaged over each edge's carriers at 300 K", "program": "The DFT code and BoltzTraP2 26.3.1", "known_error": "Without spin–orbit coupling, masses in compounds of Tl, Pb, Bi, Po or At can be far off, and in our tests on two lead chalcogenides were about four times the measured ones or more."}, "notes": ["The layers lie in the ab plane.", "A carrier's mass is the harmonic mean over directions.", "The distance to the next band is the least at one k-point, among the states within 0.1 eV of the edge.", "Spin–orbit coupling on its heavy atoms can change the masses markedly.", "Coordinates of k are in the reciprocal axes of the conventional cell.", "The remaining notes are on the crystal's structure and ground state.", "Without spin–orbit coupling, the gap in r²SCAN+rVV10 of a compound of Pb, Bi or Po can be far wider than the real one, as it is in PbTe and Bi₂Te₃.", "With spin–orbit coupling a gap in r²SCAN+rVV10 is usually too narrow, so it needn't be nearer the real one than the gap without."], "structure": {"cell": {"a": 7.05, "b": 12.215, "c": 6.809, "beta": 110}, "sites": [["Bi", "2a", 0, 0, 0], ["Sb", "2a", 0, 0.3327, 0], ["Br", "4c", 0.2426, 0.3345, 0.746], ["Br", "4c", 0.2424, 0.1692, 0.261], ["Br", "4c", 0.251, 0.9948, 0.7446]], "relaxed_in": "r²SCAN+rVV10", "starting_structure": "a calculated one from the Open Quantum Materials Database"}, "values": {"electron_mass_mₑ": 0.71, "electron_masses_by_direction_mₑ": {"along b": 0.5, "at 7° from a": 0.53, "at 7° from the normal to the ab plane": 3.1}, "electron_mass_within_layers_mₑ": 0.52, "electron_density_of_states_mass_mₑ": 0.86, "effective_density_of_conduction_states_at_300_K_per_cm3": 2e+19, "conduction_bottom_at": "zone-boundary point k = (0, 0, 0.5)", "distance_to_the_next_conduction_band_eV": 0.54, "hole_mass_mₑ": 2.0, "hole_masses_by_direction_mₑ": {"at 2° from [101]": 0.99, "along b": 2.9, "at 4° from [10−1]": 8.8}, "hole_mass_within_layers_mₑ": 2.5, "hole_density_of_states_mass_mₑ": 3.3, "effective_density_of_valence_states_at_300_K_per_cm3": 1.5e+20, "valence_top_at": "zone-boundary point k = (0, 0, 0.5)", "distance_to_the_next_valence_band_eV": 0.48}, "ground_state": {"method": "r²SCAN+rVV10", "program": "dft", "energy_above_hull_meV_per_atom": 12, "magnetic_order": "none"}, "run_times": {"this_property": ["r²SCAN+rVV10 single point with band energies, 5 runs (8 atoms, 36 k-points): from 8 s (bands at 291 k-points) to 22 s (bands at 320 k-points) on 16 vCPUs, summing to 61 s.", "BoltzTraP2, band interpolation and Boltzmann transport (8 atoms, 3 bands, 583 irreducible k-points): 6 s on 4 vCPUs (AMD EPYC).", "Together these used 17 vCPU-minutes."]}}